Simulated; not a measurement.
{"formula": "YPd8", "space_group": "I4/mmm", "property": "relaxed structure and formation energy", "method": {"name": "r²SCAN", "program": "dft", "known_error": "On alloys and other crystals with few anions or none in our tests, it missed measured formation enthalpies by 0.05 eV per atom and volumes by 1.5% on average. Its competing phases and elements may have used any of our builds. Put on one zero, their energies agreed within 0.13 meV per atom in nine of ten, but about one magnetic run in fifty ended in another state."}, "notes": ["A learned potential took the relaxation's first steps, and DFT finished it. No distortion of lower symmetry was looked for, except any that an order of spins or orbitals brings, so the crystal may be unstable against one.", "The hull is built from a list of measured and predicted phases of these elements, in the same method. Most of those were relaxed by a learned potential and then loosely by DFT, which in a few left the potential's cell as it was.", "In our tests the cohesive energies of 22 transition metals missed by 0.4 eV per atom on average, and a compound carries its elements' errors in proportion.", "The states at the Fermi level are averaged over about 0.1 eV.", "A label such as Pd1 counts that element's sites, in the structure's order.", "The formation energy is relative to hcp Y (ferromagnetic in r²SCAN, unlike the real metal; the moments lower that metal by about 40 meV per Y atom) and fcc Pd (ferromagnetic in r²SCAN, unlike the real metal; the moments lower that metal by about 10 meV per Pd atom).", "Our list of phases has no other structure of this formula, so none was compared."], "structure": {"cell": {"a": 8.48, "c": 3.988}, "sites": [["Y", "2a", 0, 0, 0], ["Pd", "8h", 0.3291, 0.3291, 0], ["Pd", "8i", 0.3365, 0, 0]], "relaxed_in": "r²SCAN", "before_relaxation": {"source": "a calculated one from the Alexandria database", "space_group": "I4/mmm", "cell": {"a": 8.545, "c": 4.044}, "sites": [["Y", "2a", 0, 0, 0], ["Pd", "8h", 0.3292, 0.3292, 0], ["Pd", "8i", 0.3364, 0, 0]]}}, "values": {"formation_energy_eV_per_atom": -0.396, "energy_above_hull_meV_per_atom": 3, "cohesive_energy_eV_per_atom": 4.5, "band_gap_eV": 0.0, "states_at_fermi_level_per_eV_per_atom": 1.05, "unenhanced_sommerfeld_coefficient_mJ_per_K2_per_mol_of_atoms": 2.47, "density_g_per_cm3": 10.89, "volume_Å3_per_atom": 15.93, "magnetic_order": "none", "dimensions_of_bonding": 3, "is_polar": false, "nearest_neighbours_Å": {"Pd–Pd": 2.75, "Y–Pd": 2.85}, "neighbours": {"Y": "12 Pd (4 at 2.85 and 8 at 2.86 Å) [cuboctahedron]", "Pd1": "10 Pd at 2.75 to 2.90 Å and 2 Y at 2.86 Å [cuboctahedron]", "Pd2": "11 Pd at 2.77 to 2.84 Å and 1 Y at 2.85 Å [cuboctahedron]"}, "shortest_distances_of_other_pairs_Å": {"Y–Y": 3.99}, "lowest_mixture_of_other_formulas": [{"formula": "YPd7", "space_group": "Fm-3m", "share_of_atoms": 0.889, "formation_energy_eV_per_atom": -0.448, "structure_is_by_analogy": true}, {"formula": "Pd", "share_of_atoms": 0.111}], "energy_above_that_mixture_meV_per_atom": 3}, "notes_on_the_results": {"notes": ["The relaxed crystal is itself among the listed phases, one from Alexandria.", "No lower state came from starting with parallel or opposed spins. The first, coarse run had moments, which died in the relaxation."]}, "run_times": {"relaxation_and_ground_state": ["The learned potential PET-MAD, first guess at the structure, which DFT may not use (9 atoms): 14 s on 4 vCPUs (Intel Xeon).", "r²SCAN single point, 10 runs (9 atoms): from 8 s (320 k-points, light settings) to 17 s (648 k-points) on 4 vCPUs (AMD EPYC), summing to 2.2 min.", "r²SCAN single point, 8 runs (spin-polarised, light settings): from 9 s to 17 s (both of those: 9 atoms, 320 k-points) on 16 vCPUs (AMD EPYC), summing to 1.7 min.", "r²SCAN relaxation, 2 runs (9 atoms, 320 k-points, spin-polarised, 6 steps): 14 to 16 s each on 16 vCPUs (AMD EPYC).", "r²SCAN single point with band energies (9 atoms, 320 k-points, bands at 150 k-points): 10 s on 16 vCPUs (AMD EPYC).", "Together these used 48 vCPU-minutes."]}}